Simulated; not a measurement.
{"material": "amorphous SiO₂/largely crystalline HfO₂ with an oxide layer of 75% B and 25% Ba", "family": "dipole layers between amorphous silica and largely crystalline hafnia", "design": {"dopant": "B", "codopant": "Ba", "share": 25}, "added_cations_1e14_per_cm2": {"B": 5.44, "Ba": 1.81}, "method": "Learned potentials made this structure. NEP89 quenched the two films, and PET-MAD relaxed them, and then, with every mass set to 25 u, melted the middle of the stack at 5000 K, held it at 3200 K for 4.5 ps, cooled it to 1400 K in 9 ps and then to 100 K, and relaxed it. r²SCAN at 500 eV (PAW, Γ point, dipole correction) then relaxed it for up to 12 steps, towards 0.12 eV/Å. Atoms tagged 0 stayed where the potentials put them, and those tagged 2 moved as one body. The undoped stacks' and crystalline oxides' values were calculated beforehand in the DFT code, with the same PAW files. A threshold shift is the vacuum step of a blank, which is the same stack with a layer of HfO₂, less this stack's.", "check_against_measurements": "This method missed its check: for six elements, differences between mean shifts were 0.32 V off, where 0.25 was allowed and predicting no change gives 0.44. That supports a large change's direction, and not its size. The other quantities are unchecked. No measured shift was compared for B. No measured shift was compared for Ba.", "limits": "There is no silicon channel, gate metal or fixed charge, and the layer was put at the interface by hand. The potentials have no explicit long-range electrostatics. PET-MAD's energies favour large dipoles more than r²SCAN's do, so it probably exaggerates differences between layers. The slab's free faces can set its gap. The melt's height is fixed by an assumed volume for each oxide, which the added thickness mostly repeats.", "note": "This is one small glass. Its step scatters from glass to glass by 0.6 to 1.2 V, depending on the layer, so only the mean of many is a prediction. A state's shares are as the DFT code divides it among the atoms, and another division would give other shares.", "zero_of_the_shifts": "The blank only adds HfO₂ to HfO₂, which should shift nothing, yet its vacuum step lies 0.26 ± 0.05 V from that of the stack with no layer, for an unknown cause. So the zero of these shifts is unsure by about that much, and those from the blank were mostly more negative than the measured ones.", "threshold_shift_of_all_cells_V": {"mean": -0.662, "standard_error": 0.083, "cells": 128, "mean_from_the_stack_with_no_layer": -0.397}, "r2SCAN": {"vacuum_step_hafnia_less_silica_eV": -1.292, "slab_gap_eV": 4.095, "highest_filled_state_shares": {"Si": 0.01, "O": 0.95, "Hf": 0.03, "B": 0.0, "Ba": 0.01}, "lowest_empty_state_shares": {"Si": 0.0, "O": 0.4, "Hf": 0.6, "B": 0.0, "Ba": 0.0}, "threshold_shift_V": -0.85, "largest_force_left_eV_per_angstrom": 0.864, "dopants": {"B": {"effective_coordination_number": 2.93, "oxygen_bond_angstrom": 1.371, "share_of_its_oxygens_on_Si": 0.31, "share_of_its_oxygens_on_Hf": 0.38}, "Ba": {"effective_coordination_number": 6.28, "oxygen_bond_angstrom": 2.775, "share_of_its_oxygens_on_Si": 0.31, "share_of_its_oxygens_on_Hf": 0.92}}, "Si_O_Si_bridges": 42, "oxygens_on_one_Si": 12, "O_O_bonds": 0}, "structure_from_the_learned_potentials": {"cell_angstrom": [10.5, 10.5, 29.0], "elements": "Si Si O O O Si O Si Si O O Si O O Si O O O O O O Si O O Si Si Si Si O O O Si O O O O Si O Si O O O O O Si O O O Si O O Si O Si O O Si O O O Si O Si O O O O O Si O Si O Hf O Hf O O O O O O O O O Hf Hf Hf Hf O O O O O O O Hf Hf Hf O O O O O Hf Hf O O O O Hf O Hf O O O Hf O Hf Hf O Hf O O Hf O O O O Hf Hf Hf O Hf O O O O O Hf O Hf O O O B B O O O O O B B O O O Ba B B Ba O O O", "tags": "1101001110111000010010110100001001100010000000110111110001011111001110111111111111212121212221121122212222212222121221221212122121211121211112221111111111111111111", "positions_angstrom": [[0.342, 3.977, 12.375], [5.713, 7.529, 9.514], [6.332, 1.3, 5.23], [4.034, 4.683, 11.986], [5.314, 8.679, 8.437], [4.929, 1.329, 6.084], [4.731, 2.018, 11.742], [8.414, 3.511, 10.504], [1.071, 10.376, 11.705], [9.841, 3.925, 6.957], [7.047, 3.79, 11.307], [8.816, 1.036, 12.0], [0.98, 2.745, 11.58], [1.359, 10.039, 5.476], [8.41, 9.022, 7.424], [3.289, 8.158, 5.657], [5.456, 6.79, 6.453], [9.443, 4.352, 11.552], [3.045, 9.826, 7.669], [9.927, 9.384, 6.995], [4.527, 6.576, 10.005], [8.284, 3.799, 7.419], [2.843, 2.064, 9.924], [10.236, 0.385, 12.505], [10.483, 0.13, 6.122], [8.327, 7.408, 13.218], [7.74, 1.018, 6.004], [6.879, 6.454, 7.148], [4.402, 2.863, 6.164], [0.426, 1.409, 6.992], [0.787, 0.485, 10.202], [3.821, 6.833, 6.436], [3.861, 0.31, 5.393], [5.24, 6.453, 16.075], [10.322, 3.702, 13.886], [8.003, 7.577, 6.819], [0.567, 2.962, 7.383], [3.082, 6.84, 7.914], [1.24, 2.06, 10.128], [7.867, 2.301, 6.991], [8.279, 9.181, 9.016], [9.19, 0.723, 5.25], [6.716, 6.516, 8.767], [3.444, 5.372, 5.809], [4.472, 10.071, 8.443], [1.948, 3.514, 6.809], [8.178, 1.928, 13.193], [4.337, 10.461, 10.014], [2.856, 9.693, 6.039], [7.722, 5.926, 13.28], [8.947, 1.993, 10.658], [3.454, 5.793, 9.074], [6.416, 8.289, 10.73], [0.306, 3.171, 15.419], [8.104, 3.951, 9.01], [0.556, 2.949, 9.001], [3.469, 4.04, 6.759], [1.183, 8.777, 11.893], [7.447, 10.14, 6.786], [7.427, 8.356, 14.218], [4.432, 3.29, 12.745], [2.594, 0.422, 12.008], [2.723, 5.589, 11.704], [1.367, 5.191, 12.493], [3.98, 4.497, 8.264], [5.157, 0.792, 7.617], [2.309, 5.401, 10.127], [7.849, 10.37, 11.42], [3.667, 1.1, 10.955], [7.414, 4.981, 6.723], [7.887, 8.963, 10.643], [8.684, 7.988, 11.731], [7.324, 6.286, 19.689], [0.6, 7.852, 17.935], [7.355, 1.364, 19.591], [1.462, 4.09, 16.213], [9.387, 7.6, 19.983], [3.308, 6.152, 14.718], [2.636, 5.723, 18.792], [9.806, 7.275, 14.016], [4.329, 4.282, 15.804], [7.7, 2.158, 17.855], [2.319, 9.533, 23.762], [5.514, 5.544, 19.63], [2.317, 2.849, 22.236], [3.135, 2.638, 15.57], [5.816, 8.098, 22.242], [9.274, 8.677, 18.118], [4.067, 6.694, 21.756], [4.474, 7.976, 17.8], [9.318, 9.529, 23.766], [7.566, 9.216, 21.949], [2.316, 1.473, 23.708], [0.227, 4.859, 18.906], [10.35, 10.3, 18.547], [4.069, 0.184, 23.333], [7.616, 3.947, 13.14], [9.267, 3.424, 18.179], [2.317, 6.723, 23.711], [0.567, 9.216, 21.946], [0.57, 6.696, 21.755], [3.826, 8.32, 15.531], [0.567, 3.966, 21.943], [5.817, 2.85, 22.236], [7.568, 0.182, 23.334], [2.315, 4.281, 23.763], [7.565, 6.696, 21.755], [2.29, 2.832, 20.104], [4.066, 1.445, 21.752], [7.568, 5.433, 23.335], [0.57, 1.444, 21.75], [9.317, 2.849, 22.236], [1.182, 1.806, 15.33], [5.818, 4.278, 23.765], [5.787, 2.533, 20.16], [4.067, 5.433, 23.337], [7.568, 1.445, 21.751], [6.146, 9.074, 18.417], [0.568, 5.432, 23.334], [9.318, 6.72, 23.709], [0.734, 1.128, 19.648], [4.068, 3.967, 21.948], [2.352, 7.857, 20.186], [9.317, 8.099, 22.24], [2.541, 0.311, 19.293], [4.07, 9.219, 21.945], [9.317, 1.469, 23.705], [3.493, 2.671, 17.804], [2.318, 8.099, 22.239], [4.005, 1.679, 19.477], [0.568, 0.184, 23.332], [5.484, 0.46, 18.655], [4.078, 6.859, 19.563], [3.166, 2.925, 13.624], [5.817, 9.527, 23.77], [5.751, 8.122, 20.128], [9.318, 4.279, 23.763], [9.266, 2.28, 20.021], [1.954, 3.93, 18.257], [8.398, 9.245, 16.252], [0.772, 6.728, 19.521], [5.818, 1.467, 23.703], [7.568, 3.967, 21.946], [5.814, 6.718, 23.711], [4.885, 7.782, 16.346], [7.362, 8.711, 15.561], [2.912, 7.155, 12.044], [0.6, 2.372, 18.115], [8.111, 4.731, 19.004], [6.105, 8.762, 16.223], [2.108, 8.144, 14.007], [4.317, 5.582, 15.544], [3.112, 7.493, 14.724], [9.523, 6.468, 16.392], [4.133, 1.016, 15.723], [5.796, 3.476, 13.655], [6.574, 1.377, 15.68], [9.715, 6.854, 15.247], [2.045, 8.019, 12.643], [2.105, 9.971, 16.741], [7.48, 7.535, 18.151], [7.839, 9.95, 19.142], [9.373, 3.29, 16.141]]}, "structure_after_r2SCAN": {"cell_angstrom": [10.5, 10.5, 29.0], "elements": "Si Si O O O Si O Si Si O O Si O O Si O O O O O O Si O O Si Si Si Si O O O Si O O O O Si O Si O O O O O Si O O O Si O O Si O Si O O Si O O O Si O Si O O O O O Si O Si O Hf O Hf O O O O O O O O O Hf Hf Hf Hf O O O O O O O Hf Hf Hf O O O O O Hf Hf O O O O Hf O Hf O O O Hf O Hf Hf O Hf O O Hf O O O O Hf Hf Hf O Hf O O O O O Hf O Hf O O O B B O O O O O B B O O O Ba B B Ba O O O", "tags": "1101001110111000010010110100001001100010000000110111110001011111001110111111111111212121212221121122212222212222121221221212122121211121211112221111111111111111111", "positions_angstrom": [[0.297, 4.138, 12.15], [5.713, 7.528, 9.511], [6.332, 1.3, 5.23], [4.039, 4.727, 12.07], [5.314, 8.679, 8.437], [4.929, 1.329, 6.084], [4.696, 2.014, 11.801], [8.485, 3.648, 10.528], [1.016, 10.36, 11.532], [9.841, 3.925, 6.957], [7.234, 3.874, 11.503], [8.8, 1.06, 11.997], [1.009, 2.81, 11.587], [1.359, 10.039, 5.476], [8.41, 9.022, 7.424], [3.289, 8.158, 5.657], [5.456, 6.79, 6.453], [9.674, 4.652, 11.096], [3.045, 9.826, 7.669], [9.927, 9.384, 6.995], [4.538, 6.563, 10.0], [8.284, 3.799, 7.419], [2.87, 2.102, 9.946], [10.226, 0.332, 12.426], [10.483, 0.13, 6.122], [7.986, 7.444, 13.329], [7.74, 1.018, 6.004], [6.879, 6.454, 7.148], [4.402, 2.863, 6.164], [0.426, 1.409, 6.992], [0.763, 0.581, 10.098], [3.821, 6.833, 6.436], [3.861, 0.31, 5.393], [4.526, 6.846, 16.076], [9.975, 3.855, 13.55], [8.003, 7.577, 6.819], [0.567, 2.962, 7.383], [3.082, 6.84, 7.914], [1.267, 2.129, 10.137], [7.867, 2.301, 6.991], [8.279, 9.181, 9.016], [9.19, 0.723, 5.25], [6.716, 6.516, 8.767], [3.444, 5.372, 5.809], [4.472, 10.071, 8.443], [1.948, 3.514, 6.809], [8.093, 1.812, 13.233], [4.345, 10.482, 10.011], [2.856, 9.693, 6.039], [7.627, 5.888, 13.36], [9.012, 2.125, 10.771], [3.457, 5.79, 9.075], [6.396, 8.3, 10.73], [-0.279, 3.411, 15.179], [8.104, 3.951, 9.01], [0.556, 2.949, 9.001], [3.469, 4.04, 6.759], [1.11, 8.748, 11.366], [7.447, 10.14, 6.786], [6.805, 8.306, 14.115], [4.386, 3.3, 12.799], [2.536, 0.368, 11.944], [2.742, 5.629, 11.718], [1.39, 5.242, 12.517], [3.98, 4.497, 8.264], [5.157, 0.792, 7.617], [2.336, 5.373, 10.145], [7.846, 10.432, 11.32], [3.655, 1.099, 10.965], [7.414, 4.981, 6.723], [7.866, 8.976, 10.663], [8.541, 8.047, 11.912], [6.353, 6.844, 19.448], [-0.507, 8.222, 17.534], [6.426, 2.114, 19.286], [0.693, 4.518, 15.934], [8.488, 8.286, 19.761], [2.712, 6.35, 14.637], [1.705, 6.358, 18.44], [9.245, 7.452, 14.503], [3.882, 4.571, 15.668], [6.794, 2.882, 17.511], [1.347, 10.155, 23.487], [4.543, 6.141, 19.366], [1.345, 3.471, 21.961], [2.646, 2.926, 15.555], [4.844, 8.72, 21.967], [8.36, 9.34, 17.932], [3.095, 7.316, 21.481], [3.597, 8.567, 17.525], [8.347, 10.151, 23.492], [6.595, 9.838, 21.674], [1.344, 2.094, 23.434], [-0.657, 5.419, 18.735], [9.552, 10.873, 18.248], [3.097, 0.805, 23.059], [7.638, 3.877, 13.413], [8.346, 4.169, 17.702], [1.346, 7.345, 23.437], [-0.404, 9.838, 21.671], [-0.402, 7.317, 21.48], [3.093, 8.62, 15.227], [-0.405, 4.588, 21.669], [4.845, 3.471, 21.962], [6.596, 0.804, 23.06], [1.343, 4.903, 23.488], [6.594, 7.318, 21.481], [1.291, 3.442, 19.836], [3.094, 2.067, 21.478], [6.596, 6.054, 23.06], [-0.402, 2.066, 21.476], [8.346, 3.47, 21.961], [0.68, 2.108, 15.263], [4.847, 4.899, 23.49], [4.847, 3.234, 19.891], [3.095, 6.055, 23.062], [6.597, 2.066, 21.477], [5.214, 9.688, 18.178], [-0.404, 6.054, 23.059], [8.346, 7.341, 23.434], [-0.233, 1.821, 19.348], [3.096, 4.589, 21.673], [1.376, 8.462, 19.877], [8.346, 8.72, 21.965], [1.574, 0.956, 19.042], [3.099, 9.841, 21.67], [8.346, 2.09, 23.43], [2.649, 3.333, 17.664], [1.347, 8.721, 21.964], [3.076, 2.26, 19.289], [-0.404, 0.805, 23.057], [4.552, 1.007, 18.681], [3.126, 7.463, 19.288], [3.092, 2.891, 13.619], [4.845, 10.149, 23.496], [4.794, 8.741, 19.861], [8.346, 4.901, 23.488], [8.33, 2.928, 19.705], [1.051, 4.528, 17.998], [7.639, 9.582, 15.97], [-0.197, 7.292, 19.263], [4.847, 2.089, 23.429], [6.596, 4.589, 21.671], [4.843, 7.34, 23.436], [4.13, 8.198, 16.123], [6.628, 8.934, 15.339], [2.882, 7.225, 11.939], [-0.399, 3.027, 17.77], [7.22, 5.306, 18.838], [5.347, 9.143, 15.928], [1.483, 8.159, 13.64], [3.743, 5.88, 15.481], [2.447, 7.669, 14.508], [8.552, 5.967, 16.417], [3.556, 1.313, 15.997], [5.732, 3.454, 13.74], [6.082, 1.488, 15.463], [8.981, 6.715, 15.531], [1.802, 8.015, 12.3], [1.311, 10.242, 16.627], [6.588, 8.153, 17.978], [6.928, 10.709, 18.677], [8.616, 3.504, 15.539]]}, "run_times": ["melt and quench of 2 cells with the learned potential PET-MAD, 64 runs (163 atoms): 2,264 to 5,945 s each on 4 vCPUs (AMD EPYC, Intel Xeon).", "r²SCAN relaxation, 128 runs (163 atoms): 100 to 1,123 s each on 16 vCPUs (AMD EPYC, Intel Xeon).", "HSE06 single point, 4 runs (163 atoms): 363 to 443 s each on 16 vCPUs (AMD EPYC)."]}